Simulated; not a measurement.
{"formula": "DyGa2", "space_group": "P6/mmm", "property": "relaxed structure and formation energy", "method": {"name": "r²SCAN", "program": "our DFT code", "known_error": "On compounds of trivalent lanthanides with 4f in the core in our tests, it missed measured volumes by 1.5% and five formation enthalpies by 0.1 eV per atom on average. Its competing phases and elements may have used one too. Put on one zero, their energies agreed within 0.13 meV per atom in nine of ten, but about one magnetic run in fifty ended in another state."}, "notes": ["A learned potential took the relaxation's first steps, and DFT finished it. No distortion of lower symmetry was looked for, except any that an order of spins or orbitals brings, so the crystal may be unstable against one.", "The hull is built from a list of measured and predicted phases of these elements, in the same method. Most of those were relaxed by a learned potential and then loosely by DFT, which in a few left the potential's cell as it was.", "The states at the Fermi level are averaged over about 0.1 eV.", "Dy is calculated as trivalent, with its 4f electrons held in the core, so their moment and levels are left out. Its PAW file is pslibrary's, regenerated with an added f projector that was set by agreement with VASP."], "values": {"formation_energy_eV_per_atom": -0.764, "energy_above_hull_meV_per_atom": 0, "band_gap_eV": 0.0, "states_at_fermi_level_per_eV_per_atom": 0.35, "unenhanced_sommerfeld_coefficient_mJ_per_K2_per_mol_of_atoms": 0.83, "density_g_per_cm3": 8.12, "volume_Å3_per_atom": 20.6, "magnetic_order_without_4f_moments": "none", "dimensions_of_bonding": 3, "is_polar": false, "nearest_neighbours_Å": {"Ga–Ga": 2.41, "Dy–Ga": 3.16}, "neighbours": {"Dy": "12 Ga at 3.16 Å", "Ga": "3 Ga at 2.41 Å and 6 Dy at 3.16 Å"}, "lowest_mixture_of_other_formulas": [{"formula": "Dy3Ga5", "space_group": "Pnma", "share_of_atoms": 0.667, "formation_energy_eV_per_atom": -0.739, "structure_is_from": "the Materials Project"}, {"formula": "DyGa3", "space_group": "P6_3/mmc", "share_of_atoms": 0.333, "formation_energy_eV_per_atom": -0.585, "structure_is_from": "the Materials Project"}], "energy_above_that_mixture_meV_per_atom": -76}, "measured": ["Measured at an unlisted temperature: a = 4.199 Å and c = 4.066 Å (Transactions of the Metallurgical Society of AIME 221, 201, 1961; COD 1524506). The relaxed volume is 0.5% smaller.", "The measured magnetic order is antiferromagnetic, by neutron diffraction, on a polycrystal, at low temperature (Gignoux et al., Journal of Magnetism and Magnetic Materials, 1991). The calculation holds the 4f electrons of Dy in the core, and so leaves out their moments.", "The measured Néel temperature is 11 K, by specific heat and neutron diffraction, on a polycrystal (Gignoux et al., Journal of Magnetism and Magnetic Materials, 1991). The calculation holds the 4f electrons of Dy in the core, and so leaves out their moments.", "The measured direction of the moments is in the basal plane, by magnetisation and magnetoresistance measurements, on a single crystal (Markin and Baranov, Journal of Alloys and Compounds, 1995). The calculation holds the 4f electrons of Dy in the core, and so leaves out their moments.", "A real order can be non-collinear, or repeat over a longer distance than any of the few arrangements that are calculated.", "Measured: volume 20.70 Å³/atom (diffraction)."], "structure": {"cell": {"a": 4.169, "c": 4.105}, "sites": [["Dy", "1a", 0, 0, 0], ["Ga", "2d", "1/3", "2/3", 0.5]], "relaxed_in": "r²SCAN", "before_relaxation": {"source": "a measured one from the Crystallography Open Database", "space_group": "P6/mmm", "cell": {"a": 4.199, "c": 4.066}, "sites": [["Dy", "1a", 0, 0, 0], ["Ga", "2d", "1/3", "2/3", 0.5]]}}, "notes_on_the_results": {"notes": ["The formation energy is relative to hcp Dy (with weak ferromagnetic 5d moments in r²SCAN; another order or stacking of that metal may lie slightly lower) and α-Ga.", "Learned potentials relaxed some other structures of this formula and put them higher, and DFT didn't calculate them, so one may still be lower. The nearest are in space groups Imma and Fd-3m, and are estimated to lie about 50 and 145 meV per atom higher.", "The relaxed crystal is itself among the listed phases, one from the Materials Project, and the Materials Project or the COD lists a sample in its space group.", "Formation energies here have false steps from one lanthanide to the next. The energy above the hull mostly cancels these steps. These calculations overstate the lanthanides' contraction. In our r²SCAN tests against measured cells, insulators' volumes were typically 2% too large with Pr or Nd and 1 to 2% too small with Dy to Tm, against 0.5% too large with Y, La or Lu.", "No lower state came from starting with parallel spins.", "In r²SCAN the crystal came out without moments, but a metal with much Dy can have a lower state with weak 5d moments, as the element has. Its formation energy, and any height above the hull, would then be slightly too high."]}, "run_times": {"relaxation_and_ground_state": ["Our DFT code, r²SCAN single point, 4 runs (3 atoms): from 4 s (9×9×9 k-mesh, light settings) to 6 s (9×9×9 k-mesh, spin-polarised, light settings) on 4 vCPUs (AMD EPYC), summing to 21 s.", "Our DFT code, r²SCAN relaxation (3 atoms, 9×9×9 k-mesh, 5 steps): 7 s on 4 vCPUs (AMD EPYC).", "Our DFT code, r²SCAN relaxation (3 atoms, 16×16×16 k-mesh, 7 steps): 9 s on 16 vCPUs (AMD EPYC).", "Our DFT code, r²SCAN single point with band energies (3 atoms, 10×10×10 k-mesh, bands at 278 k-points): 7 s on 4 vCPUs (AMD EPYC).", "Together these used 4.7 vCPU-minutes."]}}